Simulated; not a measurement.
{"material": "hydrogenated amorphous silicon, with 10% H", "defect": "Al in place of Si", "method": "These results are calculated by density functional theory, in the hybrid HSE06 unless a key names another functional. The film is modelled by 6 periodic cells, with no surface, which were chosen from 20 for a low energy, a wide gap and few dangling bonds. First learned NEP potentials quenched them from the melt at about 20 K/ps and a chosen density, with springs against gas molecules, and the learned PET-MAD-S 1.6 annealed those. r²SCAN then aged each by keeping whichever of over 100 local disturbances lowered it, and r²SCAN+rVV10 relaxed it to zero stress. Plain r²SCAN then relaxed its atoms once more. Each site is a random Si atom of a cell. The film only relaxes about the defect, and isn't melted or annealed with it, so an impurity that was there during growth may be bonded otherwise. A plane-wave PAW code relaxed each charge at fixed volume and spin, first in r²SCAN (500 eV) from distorted starts and from the neighbouring charges' structures, and then in HSE06 (450 eV) from the best of those, at Γ. Spin–orbit coupling and zero-point motion are left out. Charged cells have Kumagai and Oba's correction, and vertical levels that of Gake et al., both in our own code, with the film's dielectric constants from perturbation theory in r²SCAN, at Γ in one to three of its cells.", "known_error": "The cell's size and the search weren't tested for this film. In oxides and nitrides each moved a site's level in HSE06 by about 0.2 eV. Three of its six cells have a three-fold Si of their own, and HSE06 gaps about 0.35 eV narrower. A state with no unpaired electron may hold its pair away from any added defect.", "check_against_measurements": "Only one quantity was checked in this film. In HSE06, the U of the dangling bond that an H vacancy leaves was 0.15 eV, with a standard deviation of 0.24 over four sites, against about 0.3 from spin resonance.", "definitions": "A level is the Fermi level at which two relaxed charges are equal in energy, whatever barrier lies between them. A vertical level keeps the atoms of its first charge, and has no attraction between electron and hole. Each method's edges are its own highest filled and lowest empty levels of the same cell with nothing added. They can be tail states, and they and the film's own traps can lie on the miscoordinated atoms that a fast quench leaves. U is the level at which a charge gains an electron less that at which it loses one. It is given only at sites where every carrier is on or beside the defect, and the spin on the Al changes in both steps with no bond between anions made or broken, so its mean needn't be the difference of the mean levels. A carrier counts as spread if under about half of it lies in a sphere of 15 atoms' volume. So small a cell can't hold a shallow, hydrogen-like state. A state with no unpaired electron is spin-restricted. Each method has its own state of each charge, which is the lowest that it found, except that one with a spread carrier has to be 0.7 eV lower to count, and one with a carrier trapped elsewhere 0.5 eV. Charges that weren't tried can be lower, as the film itself can trap further carriers. A bond is any contact within 0.45 Å of the covalent radii's sum that no third atom bridges at over 80°. Formation energies have the Fermi level at the method's own valence edge, and exchange atoms with fcc Al and Si. They leave out what the glass itself gained, where undoing the defect shows a gain. An atom's spin or share is that in its Voronoi cell.", "charges_tried": ["0", "−1"], "site": "3 of 6", "place_angstrom": [12.66, 8.75, 6.52], "bonds_of_the_Si_that_was_there_in_r2scan": "Si at 2.37, Si at 2.37, Si at 2.42, Si at 2.43 Å", "the_host_cells_atoms_by_number_of_bonds_in_r2scan": {"H": {"1": 12}, "Si": {"4": 108}}, "structure_before_relaxing_made_from_the_r2scan_host": {"lattice_angstrom": [[13.092, -0.107, 0.419], [-0.102, 13.151, -0.195], [0.42, -0.197, 13.669]], "positions_angstrom": {"H1": [7.37, 0.28, 14.15], "H2": [7.08, 10.82, 10.46], "H3": [4.53, 6.24, 8.79], "H4": [6.27, 8.94, 11.73], "H5": [3.69, 0.31, 10.51], "H6": [7.5, 12.5, 8.86], "H7": [2.49, 1.57, 0.04], "H8": [5.44, 0.94, 9.46], "H9": [5.31, 12.03, 9.35], "H10": [3.53, 3.29, 0.31], "H11": [2.02, 3.11, 12.5], "H12": [5.24, 0.09, 12.86], "Si13": [9.2, 2.67, 0.45], "Si14": [9.22, 7.9, 8.12], "Si15": [5.85, 9.51, 3.72], "Si16": [3.62, 3.56, 8.91], "Si17": [6.36, 6.11, 5.45], "Si18": [1.07, 11.86, 9.48], "Si19": [5.05, 0.14, 4.82], "Si20": [4.52, 8.5, 0.64], "Si21": [11.64, 3.73, 10.83], "Si22": [10.84, 5.83, 13.59], "Si23": [9.3, 12.93, 11.33], "Si24": [1.98, 12.8, 6.16], "Si25": [3.31, 0.64, 3.17], "Si26": [3.12, 4.89, 7.03], "Si27": [6.84, 10.6, 1.84], "Si28": [6.11, 6.5, 3.17], "Si29": [12.26, 4.75, 0.59], "Si30": [9.53, 12.3, 1.13], "Si31": [11.69, 2.58, 3.74], "Si32": [11.62, 10.87, 7.05], "Si33": [3.86, 3.32, 5.41], "Si34": [4.82, 11.8, 12.43], "Si35": [7.37, 0.67, 4.51], "Si36": [11.56, 1.54, 10.22], "Si37": [4.92, 11.03, 5.27], "Si38": [12.8, 0.67, 14.03], "Si39": [1.67, 2.43, 9.47], "Si40": [4.31, 9.27, 9.75], "Si41": [6.95, 3.21, 7.7], "Si42": [5.16, 1.91, 8.38], "Si43": [1.43, 4.48, 12.39], "Si44": [12.91, 3.35, 6.95], "Si45": [11.78, 12.35, 1.74], "Si46": [8.58, 3.84, 10.55], "Si47": [3.6, 4.35, 1.35], "Si48": [4.95, 10.8, 0.65], "Si49": [9.93, 4.06, 12.43], "Si50": [8.07, 12.18, 2.91], "Si51": [1.91, 0.54, 12.98], "Si52": [12.14, 0.24, 4.07], "Si53": [11.72, 0.04, 12.05], "Si54": [2.09, 5.97, 0.35], "Si55": [10.91, 6.9, 9.48], "Si56": [12.92, 10.21, 1.94], "Si57": [0.6, 3.64, 4.22], "Si58": [4.31, 6.86, 6.4], "Si59": [7.86, 3.88, 1.9], "Si60": [12.3, 11.05, 11.11], "Si61": [8.82, 10.16, 0.56], "Si62": [9.22, 1.57, 9.99], "Si63": [9.26, 10.53, 4.07], "Si64": [0.13, 12.56, 7.48], "Si65": [7.81, 2.95, 4.09], "Si66": [9.67, 10.25, 8.28], "Si67": [1.59, 9.35, 4.98], "Si68": [6.2, 3.82, 5.56], "Si69": [3.1, 11.76, 1.71], "Si70": [11.12, 7.55, 11.88], "Si71": [0.88, 5.22, 7.79], "Si72": [13.08, 1.56, 8.45], "Si73": [8.5, 7.1, 5.87], "Si74": [3.05, 7.82, 13.1], "Si75": [1.41, 9.53, 13.22], "Si76": [9.28, 5.8, 2.05], "Si77": [3.33, 7.42, 10.82], "Si78": [7.71, 9.17, 5.17], "Si79": [8.78, 0.35, 13.66], "Si80": [5.61, 11.04, 10.41], "Si81": [5.88, 5.07, 1.33], "Si82": [13.06, 8.96, 11.84], "Si83": [7.33, 7.9, 11.59], "Si84": [11.37, 2.73, 1.39], "Si85": [9.33, 9.08, 12.05], "Si86": [0.19, 6.35, 1.69], "Si87": [13.01, 7.26, 8.4], "Si88": [4.5, 5.42, 10.06], "Si89": [8.79, 0.04, 6.31], "Si90": [10.01, 10.77, 10.53], "Si91": [1.46, 10.79, 3.12], "Si92": [10.63, 12.04, 5.26], "Si93": [8.98, 1.9, 7.72], "Si94": [1.35, 8.28, 9.61], "Si95": [10.29, 4.69, 9.17], "Si96": [0.79, 6.0, 3.95], "Si97": [9.67, 8.93, 2.33], "Si98": [7.25, 7.24, 9.24], "Si99": [2.83, 3.04, 3.3], "Si100": [3.89, 1.22, 6.52], "Si101": [6.42, 10.16, 6.84], "Si102": [5.46, 8.32, 7.99], "Si103": [9.93, 3.73, 4.88], "Si104": [2.75, 7.37, 4.55], "Si105": [11.91, 8.21, 2.61], "Si106": [2.87, 10.67, 6.37], "Si107": [6.8, 6.92, 13.76], "Si108": [2.47, 10.16, 8.68], "Si109": [4.32, 7.94, 2.92], "Si110": [11.99, 7.28, 4.79], "Si111": [6.81, 4.91, 9.47], "Si112": [2.23, 0.55, 10.7], "Si113": [7.91, 11.67, 7.71], "Si114": [2.61, 11.56, 13.19], "Si115": [1.21, 12.97, 3.98], "Si116": [7.8, 7.55, 1.97], "Si117": [10.55, 3.54, 7.12], "Si118": [0.75, 4.46, 10.13], "Si119": [10.01, 6.0, 4.35], "Al120": [12.66, 8.75, 6.52]}}, "gap_in_hse06_ev": 1.63, "gap_in_r2scan_ev": 1.26, "levels": [{"charges": "0/−1", "above_valence_edge_in_hse06_ev": 0.24, "below_conduction_edge_in_hse06_ev": 1.39, "above_valence_edge_in_r2scan_ev": 0.15, "notes_on_hse06": ["Here a carrier lies mainly on the film's atoms beyond the defect's first neighbours at charge 0, in a trap that the film has anyway or that the defect made."]}], "states_in_hse06": [{"charge": "0", "unpaired_electrons": 1, "carriers": "some trapped elsewhere in the film", "lowest_of_the_charges_tried_at_fermi_levels": "below 0.24 eV", "formation_energy_in_r2scan_ev": 0.8, "bonds_of_the_added_Al": "Si at 2.42, Si at 2.43, Si at 2.45, Si at 2.48 Å", "atoms_with_most_spin": [{"atom": "Si62", "spin": 0.13, "from_the_added_atom_angstrom": 7.7, "bonds": "Si at 2.31, Si at 2.35, Si at 2.41, Si at 2.41 Å"}, {"atom": "Si36", "spin": 0.12, "from_the_added_atom_angstrom": 7.0, "bonds": "Si at 2.31, Si at 2.35, Si at 2.38, Si at 2.41 Å"}, {"atom": "Si53", "spin": 0.12, "from_the_added_atom_angstrom": 6.9, "bonds": "Si at 2.33, Si at 2.36, Si at 2.38, Si at 2.43 Å"}], "unpaired_electrons_tried_in_either_method": [1], "starts": {"HSE06": 3, "r²SCAN": 11}, "largest_force_ev_per_angstrom": 0.023, "relaxed_positions_of_atoms_that_moved_over_0.15_angstrom": {"H1": [7.47, 0.19, 13.83], "Si23": [9.44, 12.95, 11.19], "Si79": [8.93, 0.34, 13.55]}}, {"charge": "−1", "unpaired_electrons": 0, "lowest_of_the_charges_tried_at_fermi_levels": "above 0.24 eV", "formation_energy_in_r2scan_ev": 0.95, "correction_included_in_hse06_ev": 0.12, "bonds_of_the_added_Al": "Si at 2.43, Si at 2.43, Si at 2.46, Si at 2.48 Å", "unpaired_electrons_tried_in_either_method": [0], "starts": {"HSE06": 2, "r²SCAN": 9}, "largest_force_ev_per_angstrom": 0.021}], "converged_relaxations_on_16_vcpus": {"HSE06": {"count": 5, "median_seconds": 117, "longest_seconds": 278}, "r²SCAN": {"count": 20, "median_seconds": 31, "longest_seconds": 50}}}